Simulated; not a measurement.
{"formula": "Cs3NaSn4", "space_group": "Cmcm", "property": "relaxed structure and formation energy", "method": {"name": "r²SCAN", "program": "dft", "known_error": "On alloys and other crystals with few anions or none in our tests, it missed measured formation enthalpies by 0.05 eV per atom and volumes by 1.5% on average. Its competing phases and elements may have used any of our builds. Put on one zero, their energies agreed within 0.13 meV per atom in nine of ten, but about one magnetic run in fifty ended in another state."}, "notes": ["A learned potential took the relaxation's first steps, and DFT finished it. No distortion of lower symmetry was looked for, except any that an order of spins or orbitals brings, so the crystal may be unstable against one.", "The values with spin–orbit coupling rest on a further run, with no atom moved. All the others leave it out.", "The hull is built from a list of measured and predicted phases of these elements, in the same method. Most of those were relaxed by a learned potential and then loosely by DFT, which in a few left the potential's cell as it was.", "A label such as Cs1 counts that element's sites, in the structure's order.", "The formation energy is relative to bcc Cs, bcc Na and grey Sn.", "Our list of phases has no other structure of this formula, so none was compared."], "values": {"formation_energy_eV_per_atom": -0.399, "energy_above_hull_meV_per_atom": 0, "cohesive_energy_eV_per_atom": 2.42, "band_gap_eV": 1.01, "gap_is_direct": false, "least_direct_gap_eV": 1.23, "density_g_per_cm3": 4.25, "volume_Å3_per_atom": 43.79, "magnetic_order": "none", "formation_energy_with_spin_orbit_eV_per_atom": -0.401, "band_gap_with_spin_orbit_eV": 1.01, "least_direct_gap_with_spin_orbit_eV": 1.22, "dimensions_of_bonding": 3, "is_polar": false, "nearest_neighbours_Å": {"Sn–Sn": 2.91, "Na–Sn": 3.2, "Cs–Sn": 3.85}, "neighbours": {"Cs1": "8 Sn (2 at 4.20, 2 at 4.26 and 4 at 4.28 Å), 6 Cs (2 at 4.22 and 4 at 4.82 Å) and 2 Na at 4.95 Å", "Cs2": "7 Sn (1 at 3.85, 4 at 4.12 and 2 at 4.27 Å), 5 Cs at 4.01 to 4.82 Å and 2 Na at 4.21 Å", "Na": "6 Sn (2 at 3.20 and 4 at 3.25 Å) and 6 Cs (4 at 4.21 and 2 at 4.95 Å)", "Sn1": "3 Sn (1 at 2.91 and 2 at 2.97 Å), 1 Na at 3.20 Å and 6 Cs at 3.85 to 4.28 Å", "Sn2": "3 Sn (2 at 2.97 and 1 at 3.05 Å), 2 Na at 3.25 Å and 5 Cs (4 at 4.12 and 1 at 4.26 Å)"}, "lowest_mixture_of_other_formulas": [{"formula": "Cs7NaSn8", "space_group": "Pa-3", "share_of_atoms": 0.667, "formation_energy_eV_per_atom": -0.417, "structure_is_by_analogy": true}, {"formula": "CsNaSn2", "space_group": "P2_1/c", "share_of_atoms": 0.333, "formation_energy_eV_per_atom": -0.359, "structure_is_from": "OQMD"}], "energy_above_that_mixture_meV_per_atom": -2}, "structure": {"cell": {"a": 7.397, "b": 17.272, "c": 10.967}, "sites": [["Cs", "4c", 0, 0.2387, 0.25], ["Cs", "8f", 0, 0.3891, 0.5535], ["Na", "4a", 0, 0, 0], ["Sn", "8f", 0, 0.1697, 0.6173], ["Sn", "8g", 0.2064, 0.951, 0.25]], "relaxed_in": "r²SCAN", "before_relaxation": {"source": "a calculated one, made by putting other elements into a structure from the Materials Project or the Crystallography Open Database and relaxing it with the learned potential PET-OMat", "space_group": "Cmcm", "cell": {"a": 7.407, "b": 17.506, "c": 11.114}, "sites": [["Cs", "4c", 0, 0.2398, 0.25], ["Cs", "8f", 0, 0.3888, 0.5529], ["Na", "4a", 0, 0, 0], ["Sn", "8f", 0, 0.1701, 0.6169], ["Sn", "8g", 0.2073, 0.9505, 0.25]]}}, "notes_on_the_results": {"notes": ["The relaxed crystal is itself among the listed phases, one built by analogy with a form of Cs₃NaPb₄.", "No moments survive from a start with parallel spins.", "The band gap is indirect, from the zone-boundary point k = (0.5, 0.5, 0) to the zone-boundary point k = (0, 1, 0). The least direct gap lies at the zone-boundary point k = (0, 1, 0). Here k is in the reciprocal axes of the conventional cell.", "At its size, the gap in r²SCAN is typically 20 to 40% too narrow, by our tests, and can be under half the real one."]}, "run_times": {"relaxation_and_ground_state": ["The learned potential PET-MAD, first guess at the structure, which DFT may not use (16 atoms): 21 s on 4 vCPUs (Intel Xeon).", "r²SCAN single point, 2 runs (16 atoms): 7 s (12 k-points) and 17 s (3×3×3 k-mesh, spin-polarised) on 4 vCPUs (AMD EPYC).", "r²SCAN relaxation, 2 runs (16 atoms): 22 s (3×3×3 k-mesh, 9 steps) and 39 s (72 k-points, 5 steps) on 16 vCPUs (Intel Xeon).", "r²SCAN single point with band energies, 4 runs (16 atoms, 3×3×3 k-mesh): from 12 s (bands at 34 k-points) to 15 s (bands at 35 k-points) on 16 vCPUs (Intel Xeon), summing to 54 s.", "r²SCAN+SOC single point with band energies (16 atoms, 12 k-points, bands at 11 k-points): 23 s on 16 vCPUs (Intel Xeon).", "Together these used 40 vCPU-minutes."]}}